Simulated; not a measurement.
{"series": "H in the O vacancy + H on a nearby anion → the vacancy + H₂, in a cell of charge +2, at the vacancy that O216 leaves in a stack of amorphous Al₂O₃ on amorphous InGa₃Zn₂O₈, and in stacks made from the same glass, by the channel's share of In among In and Ga", "what_changes": "the channel's share of In among In and Ga, and with it the glass's own bonds and built-in field, as it rearranged when its cations were replaced. So a change between members is partly an accident of this small cell, and needn't have the sign of the mean over a film", "about": "These values are gathered from the members' own records, and the series may have further members that aren't given here. A pair of members is compared in the methods that have both. The methods disagree on it if two put it in opposite orders, each by more than any stated margin, and it's otherwise too close to tell if one is within that margin. Signs are counted likewise. A percentage is null where the mean size is within the margin. Agreement between methods doesn't show that they're right.", "quantities": [{"quantity": "the barrier from the start, in eV", "methods_and_checks": ["Plane-wave PAW DFT, with waves that fade out about a cutoff of 510 eV and end at 561, the one k-point (¼, ¼, ¼) and 0.01 eV of Gaussian smearing. A learned potential proposed each route, and r²SCAN and HSE06 each relaxed its ends and its elastic band, unless a member's note says otherwise. The other hybrids are single points on HSE06's path, and the other functionals on r²SCAN's. Each member has its own lowest route, so the partner atoms can differ, as well as what the series changes. A route has a start and an end. Each is this route's own local minimum, with the reactants or the products side by side, and their lowest form can lie well under it. Against 10 measured activation energies of H₂'s reaction with dangling bonds and of the H's loss, with zero-point terms, HSE06 was 0.35 eV off on average (16% of their size). That missed our marks, but beat predicting no change between like cases. The others' mean misses were: HISS 0.36 eV (17%), r²SCAN 0.39 eV (18%). At the Si and Ge of a channel, its barriers counted from H₂ in the gas were on average 0.33 eV too low (21%), and its energies to free an H atom 0.48 eV too high (18%). Some of the measured barriers count from H₂ dissolved in the oxide, which could move that first error by 0.1 eV (6%) either way. Those are all in Si, SiGe, SiC or SiO₂, and no other material's, passivant's or step's energy was checked."], "members": [{"member": "25%: a vacancy of O, with amorphous InGa₃Zn₂O₈", "HSE06": 2.01, "HISS": 2.16, "r²SCAN": 1.92}, {"member": "50%: a vacancy of O, with amorphous InGaZnO₄", "note": "The two paths differ in whether Zn47–H271 changes, so some of the functionals' spread may come from that.", "HSE06": 1.58, "HISS": 1.69, "r²SCAN": 1.46}, {"member": "75%: a vacancy of O, with amorphous In₃GaZn₂O₈", "note": "The two paths differ in whether In31–O218, Zn59–O138, Ga11–H271 and Ga18–O129 change, so some of the functionals' spread may come from that.", "HSE06": 1.14, "HISS": 1.27, "r²SCAN": 1.03}], "agreement": {"margin": 0.05, "all methods": {"on_each_member's_sign": {"agree": 3, "disagree": 0}, "on_each_pair's_order": {"agree": 3, "disagree": 0}}, "HISS against HSE06": {"on_each_member's_sign": {"agree": 3, "disagree": 0}, "on_each_pair's_order": {"agree": 3, "disagree": 0}, "mean_difference": 0.13, "mean_absolute_difference_as_percent_of_the_mean_size": 8.2, "mean_absolute_difference_in_changes_between_members_as_percent_of_their_mean_size": 4.6}, "r²SCAN against HSE06": {"on_each_member's_sign": {"agree": 3, "disagree": 0}, "on_each_pair's_order": {"agree": 3, "disagree": 0}, "mean_difference": -0.107, "mean_absolute_difference_as_percent_of_the_mean_size": 6.8, "mean_absolute_difference_in_changes_between_members_as_percent_of_their_mean_size": 3.4}}}, {"quantity": "the reverse barrier, in eV", "methods_and_checks": ["Plane-wave PAW DFT, with waves that fade out about a cutoff of 510 eV and end at 561, the one k-point (¼, ¼, ¼) and 0.01 eV of Gaussian smearing. A learned potential proposed each route, and r²SCAN and HSE06 each relaxed its ends and its elastic band, unless a member's note says otherwise. The other hybrids are single points on HSE06's path, and the other functionals on r²SCAN's. Each member has its own lowest route, so the partner atoms can differ, as well as what the series changes. A route has a start and an end. Each is this route's own local minimum, with the reactants or the products side by side, and their lowest form can lie well under it. Against 10 measured activation energies of H₂'s reaction with dangling bonds and of the H's loss, with zero-point terms, HSE06 was 0.35 eV off on average (16% of their size). That missed our marks, but beat predicting no change between like cases. The others' mean misses were: HISS 0.36 eV (17%), r²SCAN 0.39 eV (18%). At the Si and Ge of a channel, its barriers counted from H₂ in the gas were on average 0.33 eV too low (21%), and its energies to free an H atom 0.48 eV too high (18%). Some of the measured barriers count from H₂ dissolved in the oxide, which could move that first error by 0.1 eV (6%) either way. Those are all in Si, SiGe, SiC or SiO₂, and no other material's, passivant's or step's energy was checked."], "members": [{"member": "25%: a vacancy of O, with amorphous InGa₃Zn₂O₈", "HSE06": 0.62, "HISS": 0.74, "r²SCAN": 0.6}, {"member": "50%: a vacancy of O, with amorphous InGaZnO₄", "note": "The two paths differ in whether Zn47–H271 changes, so some of the functionals' spread may come from that.", "HSE06": 0.73, "HISS": 0.85, "r²SCAN": 0.67}, {"member": "75%: a vacancy of O, with amorphous In₃GaZn₂O₈", "note": "The two paths differ in whether In31–O218, Zn59–O138, Ga11–H271 and Ga18–O129 change, so some of the functionals' spread may come from that.", "HSE06": 0.56, "HISS": 0.6, "r²SCAN": 0.58}], "agreement": {"margin": 0.05, "all methods": {"on_each_member's_sign": {"agree": 3, "disagree": 0}, "on_each_pair's_order": {"agree": 2, "disagree": 0, "too_close_to_tell": 1}}, "HISS against HSE06": {"on_each_member's_sign": {"agree": 3, "disagree": 0}, "on_each_pair's_order": {"agree": 3, "disagree": 0}, "mean_difference": 0.0933, "mean_absolute_difference_as_percent_of_the_mean_size": 14.7, "mean_absolute_difference_in_changes_between_members_as_percent_of_their_mean_size": 47.1}, "r²SCAN against HSE06": {"on_each_member's_sign": {"agree": 3, "disagree": 0}, "on_each_pair's_order": {"agree": 2, "disagree": 0, "too_close_to_tell": 1}, "mean_difference": -0.02, "mean_absolute_difference_as_percent_of_the_mean_size": 5.2, "mean_absolute_difference_in_changes_between_members_as_percent_of_their_mean_size": 47.1}}}, {"quantity": "the reaction energy, in eV", "methods_and_checks": ["Plane-wave PAW DFT, with waves that fade out about a cutoff of 510 eV and end at 561, the one k-point (¼, ¼, ¼) and 0.01 eV of Gaussian smearing. A learned potential proposed each route, and r²SCAN and HSE06 each relaxed its ends and its elastic band, unless a member's note says otherwise. The other hybrids are single points on HSE06's path, and the other functionals on r²SCAN's. Each member has its own lowest route, so the partner atoms can differ, as well as what the series changes. A route has a start and an end. Each is this route's own local minimum, with the reactants or the products side by side, and their lowest form can lie well under it. Against 10 measured activation energies of H₂'s reaction with dangling bonds and of the H's loss, with zero-point terms, HSE06 was 0.35 eV off on average (16% of their size). That missed our marks, but beat predicting no change between like cases. The others' mean misses were: HISS 0.36 eV (17%), r²SCAN 0.39 eV (18%). At the Si and Ge of a channel, its barriers counted from H₂ in the gas were on average 0.33 eV too low (21%), and its energies to free an H atom 0.48 eV too high (18%). Some of the measured barriers count from H₂ dissolved in the oxide, which could move that first error by 0.1 eV (6%) either way. Those are all in Si, SiGe, SiC or SiO₂, and no other material's, passivant's or step's energy was checked."], "members": [{"member": "25%: a vacancy of O, with amorphous InGa₃Zn₂O₈", "HSE06": 1.39, "HISS": 1.41, "r²SCAN": 1.32}, {"member": "50%: a vacancy of O, with amorphous InGaZnO₄", "note": "The two paths differ in whether Zn47–H271 changes, so some of the functionals' spread may come from that.", "HSE06": 0.85, "HISS": 0.84, "r²SCAN": 0.78}, {"member": "75%: a vacancy of O, with amorphous In₃GaZn₂O₈", "note": "The two paths differ in whether In31–O218, Zn59–O138, Ga11–H271 and Ga18–O129 change, so some of the functionals' spread may come from that.", "HSE06": 0.59, "HISS": 0.67, "r²SCAN": 0.45}], "agreement": {"margin": 0.05, "all methods": {"on_each_member's_sign": {"agree": 3, "disagree": 0}, "on_each_pair's_order": {"agree": 3, "disagree": 0}}, "HISS against HSE06": {"on_each_member's_sign": {"agree": 3, "disagree": 0}, "on_each_pair's_order": {"agree": 3, "disagree": 0}, "mean_difference": 0.03, "mean_absolute_difference_as_percent_of_the_mean_size": 3.9, "mean_absolute_difference_in_changes_between_members_as_percent_of_their_mean_size": 11.3}, "r²SCAN against HSE06": {"on_each_member's_sign": {"agree": 3, "disagree": 0}, "on_each_pair's_order": {"agree": 3, "disagree": 0}, "mean_difference": -0.0933, "mean_absolute_difference_as_percent_of_the_mean_size": 9.9, "mean_absolute_difference_in_changes_between_members_as_percent_of_their_mean_size": 8.8}}}]}